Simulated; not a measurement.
{"formula": "Rh", "space_group": "Fm-3m", "property": "dilute substitutional solute", "of": {"solute": "Cu"}, "method": {"name": "r²SCAN supercell, relaxed in a fixed cell and corrected for its strain", "program": "dft", "known_error": "In pure non-magnetic metals, plain r²SCAN missed 22 measured heats of solution by 0.13 eV on average and up to 0.5, 32 changes of volume by 0.6 Å³ and up to 3.8, with transition metals' the worst, and 18 bindings with a vacancy by 0.07 eV and up to 0.2, and all three heats at saturation were 0.3 to 0.7 eV too high."}, "notes": ["One atom of Cu took the place of one of Rh in a supercell of 48 atoms that repeats every 9.3 Å, and the atoms were relaxed in the fixed cell.", "No site between the atoms was calculated. Each relaxation kept its starting symmetry, so a lower form with less would have been missed. Zero-point motion and the entropy of vibrations are left out."], "structure": {"cell": {"a": 3.8}, "sites": [["Rh", "4a", 0, 0, 0]], "relaxed_in": "r²SCAN", "starting_structure": "a measured one from the Crystallography Open Database"}, "values": {"replaces": "Rh", "heat_of_solution_from_its_element_eV": 0.3, "heat_of_solution_at_saturation_eV": 0.3, "change_of_volume_Å3_per_solute_atom": -1.5, "strongest_binding_with_a_neighbouring_vacancy_eV": -0.06}, "ground_state": {"method": "r²SCAN", "program": "dft", "energy_above_hull_meV_per_atom": 0, "magnetic_order": "none"}, "notes_on_the_results": {"notes": ["Its heat of solution is 0.30 eV, counted from fcc Cu (space group Fm-3m). None of the compounds of Cu that were calculated would form first, so the heat at saturation is the same. The higher that is, the less dissolves.", "Relaxing moves the nearest atoms: 12 Rh by 0.01 Å inwards on average. By the cell's stress and the host's bulk modulus, each atom of Cu would shrink the crystal by 1.5 Å³, or 11% of a mean atom's volume. The Cu has next to no moment.", "Its binding energy with a vacancy of Rh at 2.69 Å is −0.06 eV, so they repel. There the Cu moves 0.05 Å towards the empty site. That is counted from the solute and the vacancy in cells of their own, with every cell corrected for its strain."]}, "run_times": {"this_property": ["Choice of a supercell: 4 s on 16 vCPUs (AMD EPYC).", "r²SCAN single point, 3 runs (1 atom, 12,096 k-points): 37 to 44 s each on 4 vCPUs (AMD EPYC), summing to 2.0 min.", "r²SCAN single point, 7 runs: from 57 s (47 atoms, 3×3×3 k-mesh, spin-polarised) to 5.7 min (47 atoms, 252 k-points) on 16 vCPUs (AMD EPYC), summing to 17 min.", "r²SCAN relaxation in a fixed cell, 6 runs (3×3×3 k-mesh): from 27 s (48 atoms, 4 steps) to 63 s (47 atoms, 4 steps) on 16 vCPUs (AMD EPYC), summing to 4.2 min.", "Together these used 5.8 vCPU-hours.", "Its runs, timed or not, include those on the perfect crystal, but not any shared ones behind its elements' energies and its competing phases."]}}